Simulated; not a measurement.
{"formula": "K2ZnSi4O10", "space_group": "P2_12_12_1", "property": "refractive index and optical absorption", "method": {"name": "r²SCAN by independent particles, moved to HSE06's gap, without excitons, local fields, phonons or spin–orbit coupling", "program": "dft", "known_error": "In our tests on 54 crystals with direct gaps over 1.2 eV, it missed the refractive index measured below the gap by 3% on average, while Abbe numbers were about a quarter too high, and absorption near the edge was often only half the measured."}, "notes": ["The onsets share the error of HSE06's gap. In our tests on 19 crystals other than halides to which it gave over 6 eV, HSE06 missed the measured gap, mostly an edge of absorption, by 0.65 eV on average, and was usually too narrow.", "The remaining notes are on the crystal's structure and ground state.", "The gap in r²SCAN is typically 20 to 30% too narrow, by our tests."], "values": {"refractive_index_at_long_wavelengths": 1.53, "electronic_permittivity": 2.33, "refractive_index_at_589_nm": 1.54, "birefringence_at_long_wavelengths": 0.001, "birefringence_at_589_nm": 0.001, "abbe_number": 74, "onset_of_direct_absorption_at_1_per_μm_eV": 6.37, "onset_above_band_gap_eV": 0.17, "onset_of_direct_absorption_at_10_per_μm_eV": 8.02, "direct_absorption_at_589_nm_per_μm": 0, "efficiency_of_an_ideal_solar_cell_0.5_μm_thick_by_direct_absorption_percent": 0.0}, "structure": {"cell": {"a": 7.066, "b": 10.053, "c": 14.055}, "sites": [["K", "4a", 0.0142, 0.1742, 0.1], ["K", "4a", 0.233, 0.4032, 0.62], ["Zn", "4a", 0.0174, 0.1951, 0.8557], ["Si", "4a", 0.0319, 0.9833, 0.5796], ["Si", "4a", 0.1738, 0.9005, 0.2285], ["Si", "4a", 0.2348, 0.0598, 0.402], ["Si", "4a", 0.2369, 0.3437, 0.3196], ["O", "4a", 0.0086, 0.3605, 0.3363], ["O", "4a", 0.0256, 0.831, 0.5501], ["O", "4a", 0.0821, 0.0792, 0.4886], ["O", "4a", 0.0911, 0.0338, 0.9273], ["O", "4a", 0.1051, 0.0021, 0.3133], ["O", "4a", 0.1729, 0.5331, 0.8808], ["O", "4a", 0.1918, 0.0082, 0.6609], ["O", "4a", 0.1923, 0.7919, 0.8729], ["O", "4a", 0.2161, 0.6525, 0.7092], ["O", "4a", 0.2272, 0.2299, 0.7688]], "relaxed_in": "r²SCAN", "starting_structure": "a measured one from the Crystallography Open Database"}, "ground_state": {"method": "r²SCAN", "program": "dft", "energy_above_hull_meV_per_atom": 0, "magnetic_order": "none"}, "notes_on_the_results": {"notes": ["Every transition is moved up by 1.25 eV, which makes the least direct gap 6.22 eV, as in HSE06. That is also its band gap, to within 0.02 eV.", "The transition across r²SCAN's least direct gap, at Γ, is weak: its Kane energy 2|p|²/m is 0.54 eV, as a mean over polarisations (1.6 along a, 0.00 along b and 0.00 along c). The first transition at that point whose mean Kane energy is 1 eV or more lies 1.30 eV higher.", "Some polarisation reaches 1 per μm at 6.25 eV, and at 6.45 eV all of them do, a spread of 0.20 eV. By axis, it is first reached at 6.25 eV along a, 6.38 eV along b and 6.45 eV along c.", "Up to 13 eV, the mean ε₂, smoothed by 0.1 eV, has a peak of 2.4 at 12.0 eV."]}, "run_times": {"this_property": ["HSE06 single point with band energies (68 atoms, 8 k-points, bands at 4 k-points): 62 s on 32 vCPUs (AMD EPYC).", "r²SCAN single point with independent-particle optics (68 atoms, 16 k-points, 421 bands, k·p interpolation between the k-points): 71 s on 16 vCPUs (AMD EPYC).", "r²SCAN single point with independent-particle optics (68 atoms, 16 k-points, 1 k-point for the optics, 130 empty bands): 61 s on 16 vCPUs (AMD EPYC).", "Together these used 68 vCPU-minutes."]}}